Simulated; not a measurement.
{"material": "amorphous SiO₂/largely crystalline HfO₂ with an oxide layer of 75% Sn and 25% Na", "family": "dipole layers between amorphous silica and largely crystalline hafnia", "design": {"dopant": "Na", "codopant": "Sn", "share": 75}, "added_cations_1e14_per_cm2": {"Na": 1.81, "Sn": 5.44}, "method": "Learned potentials made this structure. NEP89 quenched the two films, and PET-MAD relaxed them, and then, with every mass set to 25 u, melted the middle of the stack at 5000 K, held it at 3200 K for 4.5 ps, cooled it to 1400 K in 9 ps and then to 100 K, and relaxed it. r²SCAN at 500 eV (PAW, Γ point, dipole correction) then relaxed it for up to 12 steps, towards 0.12 eV/Å. Atoms tagged 0 stayed where the potentials put them, and those tagged 2 moved as one body. The undoped stacks' and crystalline oxides' values were calculated beforehand in the DFT code, with the same PAW files. A threshold shift is the vacuum step of a blank, which is the same stack with a layer of HfO₂, less this stack's.", "check_against_measurements": "This method missed its check: for six elements, differences between mean shifts were 0.32 V off, where 0.25 was allowed and predicting no change gives 0.44. That supports a large change's direction, and not its size. The other quantities are unchecked. No measured shift was compared for Na. No measured shift was compared for Sn.", "limits": "There is no silicon channel, gate metal or fixed charge, and the layer was put at the interface by hand. The potentials have no explicit long-range electrostatics. PET-MAD's energies favour large dipoles more than r²SCAN's do, so it probably exaggerates differences between layers. The slab's free faces can set its gap. The melt's height is fixed by an assumed volume for each oxide, which the added thickness mostly repeats.", "note": "This is one small glass. Its step scatters from glass to glass by 0.6 to 1.2 V, depending on the layer, so only the mean of many is a prediction. A state's shares are as the DFT code divides it among the atoms, and another division would give other shares.", "zero_of_the_shifts": "The blank only adds HfO₂ to HfO₂, which should shift nothing, yet its vacuum step lies 0.26 ± 0.05 V from that of the stack with no layer, for an unknown cause. So the zero of these shifts is unsure by about that much, and those from the blank were mostly more negative than the measured ones.", "threshold_shift_of_all_cells_V": {"mean": -0.454, "standard_error": 0.077, "cells": 123, "mean_from_the_stack_with_no_layer": -0.196}, "r2SCAN": {"vacuum_step_hafnia_less_silica_eV": -2.205, "slab_gap_eV": 3.323, "highest_filled_state_shares": {"Si": 0.0, "O": 0.95, "Hf": 0.03, "Na": 0.0, "Sn": 0.01}, "lowest_empty_state_shares": {"Si": 0.05, "O": 0.61, "Hf": 0.03, "Na": 0.01, "Sn": 0.3}, "threshold_shift_V": 0.6, "largest_force_left_eV_per_angstrom": 0.296, "dopants": {"Na": {"effective_coordination_number": 4.71, "oxygen_bond_angstrom": 2.356, "share_of_its_oxygens_on_Si": 0.25, "share_of_its_oxygens_on_Hf": 0.67}, "Sn": {"effective_coordination_number": 4.58, "oxygen_bond_angstrom": 1.994, "share_of_its_oxygens_on_Si": 0.58, "share_of_its_oxygens_on_Hf": 0.38}}, "Si_O_Si_bridges": 40, "oxygens_on_one_Si": 16, "O_O_bonds": 0}, "structure_from_the_learned_potentials": {"cell_angstrom": [10.5, 10.5, 29.0], "elements": "Si Si O O Si O O Si O Si Si Si O O O O Si Si O O O O Si O O O O O Si O Si O O O O O Si O Si O Si O O O O O O O O O Si O Si Si Si Si O Si O O O O O Si Si O O O O O O Si O Hf O Hf O O O O O O O O O Hf O Hf Hf O O O O O O Hf Hf O Hf Hf O O O O O O Hf Hf O Hf Hf Hf O O Hf O Hf O O Hf O Hf O O Hf Hf O Hf O O O O O O Hf O O O O Hf O Hf O O O Na Sn Sn O O Na O O O Sn O Sn O O O Sn O O Sn O", "tags": "011000010001101000101101010110100101011010111000000101110001111011010101222121111121211212211212111121122221112122212222222212112221112211221111111111111111111111111", "positions_angstrom": [[4.136, 7.156, 6.26], [7.632, 0.416, 11.133], [8.874, 5.276, 13.551], [8.192, 3.64, 8.579], [0.783, 10.255, 5.912], [3.46, 0.611, 8.944], [5.888, 6.121, 8.479], [1.594, 7.405, 15.654], [10.328, 5.417, 7.857], [1.398, 2.364, 6.406], [1.23, 7.497, 5.831], [6.222, 6.861, 14.725], [7.924, 9.424, 10.494], [1.045, 3.868, 5.982], [2.282, 4.495, 10.105], [9.166, 0.664, 8.777], [3.33, 0.616, 7.337], [4.938, 7.411, 8.876], [4.661, 3.734, 15.882], [4.761, 0.127, 6.798], [4.54, 1.814, 13.299], [7.228, 6.054, 15.751], [5.347, 4.935, 7.457], [3.495, 0.095, 11.585], [4.253, 4.158, 8.366], [7.106, 8.017, 14.025], [7.31, 9.97, 7.013], [1.282, 6.744, 9.862], [9.037, 8.244, 10.736], [4.71, 5.647, 6.141], [8.409, 3.124, 10.094], [0.608, 2.029, 7.787], [0.932, 1.259, 5.277], [1.232, 0.842, 10.135], [3.703, 7.352, 7.819], [4.895, 4.538, 10.889], [5.804, 9.42, 7.082], [3.526, 2.429, 10.53], [9.071, 5.441, 11.977], [8.168, 1.87, 6.632], [0.044, 1.507, 9.22], [9.794, 10.191, 6.508], [8.907, 0.693, 12.11], [6.213, 0.184, 11.888], [2.597, 6.128, 12.157], [0.265, 6.257, 5.388], [1.03, 7.616, 7.461], [5.348, 8.243, 6.013], [2.071, 10.156, 6.93], [5.714, 8.797, 8.585], [7.937, 3.423, 7.005], [9.974, 2.681, 10.156], [8.584, 0.428, 7.256], [2.857, 0.98, 10.364], [3.776, 3.896, 9.919], [1.576, 5.642, 11.001], [6.418, 3.913, 6.828], [10.377, 4.962, 6.295], [2.784, 7.264, 5.403], [4.6, 7.463, 10.45], [8.498, 6.88, 11.452], [8.219, 4.296, 11.182], [5.534, 5.961, 13.538], [0.256, 6.779, 8.626], [4.756, 0.369, 12.6], [7.428, 1.835, 10.351], [2.973, 2.084, 6.707], [9.561, 7.723, 9.264], [0.846, 8.879, 5.061], [0.152, 5.242, 11.638], [8.918, 4.305, 6.05], [9.915, 10.153, 12.896], [3.409, 0.31, 23.875], [10.029, 7.307, 22.411], [5.895, 2.058, 22.111], [8.303, 5.725, 19.738], [5.893, 5.557, 22.118], [4.597, 7.28, 20.262], [1.362, 5.253, 19.245], [6.31, 2.106, 16.929], [4.124, 1.931, 18.195], [1.263, 2.35, 19.207], [0.644, 9.056, 22.119], [9.369, 3.818, 20.104], [0.642, 5.558, 22.125], [0.603, 7.163, 18.685], [9.594, 5.81, 18.17], [2.116, 2.058, 23.503], [5.747, 0.565, 18.201], [8.658, 3.806, 23.88], [8.618, 2.063, 21.916], [5.032, 7.415, 15.697], [9.746, 4.076, 16.258], [3.371, 2.065, 21.919], [9.726, 0.399, 20.288], [10.029, 3.807, 22.408], [3.083, 1.869, 19.834], [2.125, 7.572, 19.9], [0.141, 3.886, 18.154], [8.346, 1.984, 19.8], [5.894, 9.056, 22.116], [7.427, 7.521, 19.392], [6.46, 2.292, 19.386], [3.37, 9.055, 21.923], [3.407, 3.807, 23.878], [8.616, 5.556, 21.923], [2.115, 5.556, 23.508], [3.541, 9.0, 19.76], [4.61, 0.28, 20.241], [8.631, 9.009, 19.805], [2.115, 9.056, 23.506], [0.437, 0.536, 18.451], [8.658, 0.31, 23.87], [8.656, 7.307, 23.881], [7.364, 9.056, 23.504], [1.927, 7.432, 17.241], [10.032, 0.308, 22.403], [6.216, 3.806, 23.929], [3.366, 5.556, 21.921], [7.366, 2.058, 23.5], [3.406, 7.306, 23.876], [4.782, 0.308, 22.405], [6.219, 0.309, 23.929], [0.966, 3.806, 23.935], [3.272, 5.687, 19.754], [7.364, 5.556, 23.506], [7.457, 10.484, 19.093], [5.366, 3.677, 18.144], [0.969, 0.308, 23.929], [0.966, 7.309, 23.939], [6.216, 7.308, 23.932], [9.452, 2.031, 18.126], [6.153, 10.008, 16.28], [2.319, 8.832, 15.15], [4.778, 3.807, 22.404], [8.618, 9.053, 21.921], [4.164, 3.771, 20.153], [9.811, 7.279, 20.36], [0.644, 2.059, 22.116], [4.779, 7.305, 22.405], [6.883, 4.833, 18.751], [2.732, 4.252, 15.55], [3.666, 0.708, 15.695], [2.124, 10.481, 19.448], [4.952, 9.742, 13.812], [5.869, 6.946, 17.848], [5.318, 1.988, 15.142], [7.142, 9.913, 14.47], [10.451, 7.263, 15.53], [0.857, 0.292, 13.275], [8.836, 2.04, 15.819], [4.203, 5.344, 18.063], [1.81, 3.823, 17.122], [10.092, 8.904, 11.828], [4.54, 6.155, 11.891], [7.089, 1.388, 14.417], [1.791, 0.882, 14.897], [2.027, 2.791, 14.479], [10.148, 9.058, 18.439], [0.749, 0.673, 16.523], [9.172, 5.735, 15.427], [9.127, 9.859, 14.291], [4.385, 9.353, 17.936], [4.237, 9.229, 15.813], [2.251, 6.086, 14.993]]}, "structure_after_r2SCAN": {"cell_angstrom": [10.5, 10.5, 29.0], "elements": "Si Si O O Si O O Si O Si Si Si O O O O Si Si O O O O Si O O O O O Si O Si O O O O O Si O Si O Si O O O O O O O O O Si O Si Si Si Si O Si O O O O O Si Si O O O O O O Si O Hf O Hf O O O O O O O O O Hf O Hf Hf O O O O O O Hf Hf O Hf Hf O O O O O O Hf Hf O Hf Hf Hf O O Hf O Hf O O Hf O Hf O O Hf Hf O Hf O O O O O O Hf O O O O Hf O Hf O O O Na Sn Sn O O Na O O O Sn O Sn O O O Sn O O Sn O", "tags": "011000010001101000101101010110100101011010111000000101110001111011010101222121111121211212211212111121122221112122212222222212112221112211221111111111111111111111111", "positions_angstrom": [[4.136, 7.156, 6.26], [7.468, 0.361, 11.046], [8.751, 5.41, 13.533], [8.192, 3.64, 8.579], [0.783, 10.255, 5.912], [3.46, 0.611, 8.944], [5.888, 6.121, 8.479], [1.216, 7.313, 15.8], [10.328, 5.417, 7.857], [1.398, 2.364, 6.406], [1.23, 7.497, 5.831], [5.87, 6.664, 14.671], [7.816, 9.392, 10.385], [1.045, 3.868, 5.982], [2.204, 4.516, 10.07], [9.166, 0.664, 8.777], [3.33, 0.616, 7.337], [4.938, 7.411, 8.876], [4.262, 3.591, 15.758], [4.761, 0.127, 6.798], [4.31, 1.681, 13.115], [6.759, 5.791, 15.717], [5.347, 4.935, 7.457], [3.303, -0.037, 11.479], [4.253, 4.158, 8.366], [6.852, 7.828, 14.133], [7.31, 9.97, 7.013], [1.243, 6.771, 9.887], [8.898, 8.191, 10.655], [4.71, 5.647, 6.141], [8.349, 3.088, 10.091], [0.608, 2.029, 7.787], [0.932, 1.259, 5.277], [1.146, 0.778, 10.09], [3.703, 7.352, 7.819], [4.799, 4.471, 10.868], [5.804, 9.42, 7.082], [3.36, 2.413, 10.509], [8.928, 5.442, 11.945], [8.168, 1.87, 6.632], [0.005, 1.516, 9.205], [9.794, 10.191, 6.508], [8.674, 0.622, 12.104], [6.018, 0.091, 11.729], [2.466, 6.086, 12.181], [0.265, 6.257, 5.388], [1.03, 7.616, 7.461], [5.348, 8.243, 6.013], [2.071, 10.156, 6.93], [5.714, 8.797, 8.585], [7.937, 3.423, 7.005], [9.918, 2.655, 10.177], [8.584, 0.428, 7.256], [2.747, 0.944, 10.314], [3.679, 3.863, 9.88], [1.462, 5.625, 10.995], [6.418, 3.913, 6.828], [10.377, 4.962, 6.295], [2.784, 7.264, 5.403], [4.569, 7.456, 10.446], [8.31, 6.827, 11.33], [8.125, 4.22, 11.217], [5.376, 5.774, 13.415], [0.256, 6.779, 8.626], [4.572, 0.228, 12.452], [7.341, 1.801, 10.286], [2.973, 2.084, 6.707], [9.518, 7.696, 9.224], [0.846, 8.879, 5.061], [0.011, 5.257, 11.588], [8.918, 4.305, 6.05], [9.639, 10.048, 12.878], [2.484, 0.024, 23.563], [9.104, 7.022, 22.099], [4.97, 1.772, 21.799], [7.503, 5.465, 19.429], [4.968, 5.272, 21.806], [3.702, 6.971, 19.891], [0.511, 5.034, 18.862], [5.647, 1.837, 16.84], [3.328, 1.671, 17.92], [0.401, 2.035, 19.024], [-0.281, 8.77, 21.807], [8.549, 3.556, 19.81], [-0.283, 5.273, 21.812], [-0.225, 6.951, 18.361], [8.759, 5.542, 17.814], [1.191, 1.773, 23.191], [4.948, 0.293, 18.008], [7.733, 3.521, 23.568], [7.694, 1.778, 21.604], [4.559, 7.189, 15.484], [9.201, 3.777, 15.989], [2.446, 1.779, 21.607], [8.901, 0.12, 19.996], [9.104, 3.522, 22.096], [2.255, 1.564, 19.531], [1.166, 7.254, 19.802], [-0.583, 3.548, 17.894], [7.531, 1.71, 19.5], [4.969, 8.771, 21.804], [6.592, 7.256, 19.112], [5.626, 2.054, 19.243], [2.445, 8.77, 21.61], [2.482, 3.522, 23.566], [7.691, 5.271, 21.611], [1.19, 5.271, 23.196], [2.588, 8.65, 19.341], [3.702, -0.042, 19.938], [7.781, 8.739, 19.51], [1.19, 8.77, 23.194], [-0.396, 0.258, 18.155], [7.733, 0.025, 23.558], [7.731, 7.022, 23.569], [6.439, 8.77, 23.192], [1.567, 7.496, 17.403], [9.107, 0.022, 22.091], [5.292, 3.521, 23.617], [2.442, 5.271, 21.609], [6.441, 1.773, 23.188], [2.481, 7.021, 23.564], [3.857, 0.023, 22.093], [5.294, 0.024, 23.617], [0.042, 3.52, 23.623], [2.388, 5.413, 19.46], [6.439, 5.271, 23.194], [6.609, 10.254, 18.967], [4.619, 3.38, 17.94], [0.044, 0.023, 23.617], [0.041, 7.024, 23.627], [5.291, 7.022, 23.62], [8.646, 1.727, 17.814], [5.68, 9.74, 16.186], [1.872, 8.635, 15.092], [3.853, 3.522, 22.092], [7.693, 8.768, 21.609], [3.289, 3.515, 19.874], [8.973, 7.001, 20.019], [-0.281, 1.774, 21.804], [3.854, 7.02, 22.093], [6.006, 4.639, 18.538], [2.314, 4.173, 15.697], [3.3, 0.517, 15.44], [1.277, 10.192, 19.11], [4.724, 9.562, 13.635], [4.955, 6.682, 17.713], [4.927, 1.876, 14.965], [6.802, 9.736, 14.468], [10.069, 7.018, 16.016], [0.555, 0.219, 13.265], [8.649, 1.75, 15.339], [3.255, 4.971, 17.682], [1.123, 3.377, 16.952], [9.884, 8.818, 11.822], [4.385, 6.092, 11.809], [6.722, 1.197, 14.389], [1.43, 0.938, 14.845], [1.797, 2.784, 14.387], [9.282, 8.821, 18.121], [0.192, 0.558, 16.3], [8.7, 5.57, 15.476], [8.798, 9.732, 14.246], [3.717, 9.108, 17.656], [3.816, 9.028, 15.548], [1.743, 5.962, 15.133]]}, "run_times": ["melt and quench of 2 cells with the learned potential PET-MAD, 64 runs (165 atoms): 2,116 to 9,102 s each on 4 vCPUs (AMD EPYC, Intel Xeon).", "r²SCAN relaxation, 128 runs (165 atoms): 138 to 1,027 s each on 16 vCPUs (AMD EPYC, Intel Xeon).", "HSE06 single point, 4 runs (165 atoms): 750 to 912 s each on 16 vCPUs (Intel Xeon)."]}